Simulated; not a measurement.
{"formula": "Ca0.375Y0.625VO3", "space_group": "Pnma", "property": "random alloy", "of": {"alloy": "Ca1-xYxVO3", "x": 0.625}, "method": {"name": "r²SCAN+U (U = 1 eV on V) on a special quasirandom cell of 80 atoms, at 0 K and without the entropy of mixing; the gap is HSE06's without spin–orbit coupling, from that cell's highest filled level to its lowest empty one", "program": "The DFT code, and icet 4.0 for the arrangement", "known_error": "In our tests on seven magnetic oxides of Ti or V, HSE06's gap was 0.9 to 2.2 eV wider than the measured one."}, "notes": ["The gap is that of one small arrangement, whose outermost levels may lie on a few atoms, so it can differ in a larger cell.", "HSE06 can hold up the moments of an open d shell, and open a false gap in a compound that is really a metal, or make a real gap far too wide.", "r²SCAN+U can choose the wrong magnetic order for an end member, or give one to a crystal that really has none.", "The distances are means over each shared site's 8 nearest atoms.", "The formation energy is relative to fcc Ca, hcp Y (ferromagnetic in r²SCAN, unlike the real metal; the moments lower that metal by about 40 meV per Y atom), V's fitted energy and O₂'s fitted energy."], "caution": "Some of these results are doubtful; see the notes after them.", "values": {"band_gap_eV": 1.36, "mixing_energy_meV_per_atom": -3.2, "interaction_parameter_eV_per_shared_site": -0.068, "formation_energy_eV_per_atom": -3.161, "net_spin_moment_μB_per_atom": 0.33, "mean_sizes_of_spin_moments_in_atomic_spheres_μB": {"V": 1.25}, "density_g_per_cm3": 5.08, "volume_Å3_per_atom": 11.09, "volume_above_vegards_law_percent": -0.1, "mean_nearest_neighbour_distances_Å": {"Ca–O": 2.49, "Y–O": 2.42}}, "structure": {"cell": {"a": 5.534, "b": 7.585, "c": 5.283}, "sites": [[{"Ca": 0.375, "Y": 0.625}, "4c", 0.0608, 0.25, 0.4849], ["V", "4a", 0, 0, 0], ["O", "4c", 0.4677, 0.25, 0.5981], ["O", "8d", 0.1996, 0.5507, 0.7004]], "relaxed_in": "r²SCAN+U", "starting_structure": "one between the relaxed CaVO3 and YVO3, both begun in the structure of CaVO3, which is a calculated one from the Materials Project"}, "ground_state": {"method": "r²SCAN+U", "program": "dft", "energy_above_hull_meV_per_atom": 6}, "notes_on_the_results": {"notes": ["Among measured and predicted phases the hull is of CaYV2O6 (P2_1) and YVO3 (Pnma), and lies 9 meV per atom below the end members in this structure, from which the mixing energy is taken.", "The cell's spins were started in the ferromagnetic order that was found for YVO3, with its ions' orbitals filled as in the end members. Another cell, which was started in CaVO3's order, gave a mixing energy of −1.7 meV per atom, at x = 0.625. No other start was tried, so a lower state may exist, and a real alloy's spins may be disordered. The mixing energy is taken from each end member's own lowest state, which for CaVO3 is antiferromagnetic.", "A U can give moments to a compound with one d electron that really has none, as it does the metal SrVO₃, and VO₂, whose ions really pair. An end member here has similarly small moments, so the alloy's values may share that doubt.", "The structure is the supercell's average, in CaVO3's symmetry, and the atoms lie up to 0.16 Å from its sites. A learned potential took the relaxation's first steps, and DFT finished it."]}, "run_times": {"this_property": ["r²SCAN+U single point, 28 runs (20 atoms): from 9 s (90 k-points, light settings) to 45 s (96 k-points, spin-polarised, light settings) on 4 vCPUs (AMD EPYC), summing to 9.9 min.", "r²SCAN+U single point, 94 runs (spin-polarised): from 10 s (20 atoms, 192 k-points, light settings) to 14 min (80 atoms, 48 k-points) on 16 vCPUs, summing to 87 min.", "r²SCAN+U search for the lowest filling of the orbitals, 7 runs (20 atoms, spin-polarised, light settings): from 15 s to 9.0 min (both of those: 18 k-points) on 4 vCPUs (AMD EPYC), summing to 24 min.", "r²SCAN+U relaxation, 23 runs (spin-polarised): from 16 s (20 atoms, 36 k-points, 5 steps) to 12 min (80 atoms, 3×3×3 k-mesh, 7 steps) on 16 vCPUs (AMD EPYC), summing to 35 min.", "r²SCAN+U single point with band energies, 7 runs (spin-polarised): from 16 s (20 atoms, 200 k-points, bands at 10 k-points) to 23 min (80 atoms, 48 k-points, bands at 120 k-points) on 16 vCPUs (AMD EPYC), summing to 43 min.", "The learned potential PET-OMat, first guess at the structure, which DFT may not use (20 atoms): 9 s on 4 vCPUs (AMD EPYC).", "The learned potential PET-OMat, relaxations of the shaken end members, with the choice of their supercell (80 atoms): 37 s on 4 vCPUs (AMD EPYC).", "icet and the learned potential PET-OMat, search for a special quasirandom structure, and its relaxation to start DFT from (80 atoms): 1.9 min on 4 vCPUs (AMD EPYC).", "r²SCAN+U relaxation, unconverged, 8 runs (80 atoms, 3×3×3 k-mesh, spin-polarised): from 14 min (6 steps) to 29 min (7 steps) on 16 vCPUs (AMD EPYC), summing to 3.0 h.", "HSE06 single point with band energies (80 atoms, 8 k-points, bands at 3 k-points, spin-polarised): 10 min on 32 vCPUs (AMD EPYC).", "Together these used 100 vCPU-hours.", "Its runs, timed or not, include those on its pure end members."]}}